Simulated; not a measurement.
{"property": "how strain changes a hop's barrier", "host": "zinc-blende GaP", "formula": "GaP", "defect": "Be on a site of Ga paired with a vacancy of Ga", "symbol": "Be_Ga–v_Ga", "method": "Plane-wave PAW DFT, in a supercell of 256 sites with one k-point away from Γ, Gaussian smearing of 0.01 eV and no symmetry, at 0 K and without vibrations, dispersion or spin–orbit coupling. The starts are the lowest form and the highest saddle of the lowest path for long-range travel that a search with elastic bands had found in r²SCAN, without strain and with an older build. That path keeps the vacancy within 5.4 Å of the guest. r²SCAN relaxed the atoms to 0.005 eV/Å without strain, and to 0.01 at each strain of the series. The saddle, to twice those forces, came from a minimum-mode search that tested its curvature and order once but not its ends, and was mostly followed by relaxations across that mode and our own Newton steps along it. HSE06 and PBEsol each moved the atoms again, without strain. Each method has its own lattice and elastic constants, and its cutoff's middle is 450 eV in r²SCAN, 390 eV in HSE06 and 390 eV in PBEsol. Each relaxed cell was searched for lower electronic states. A strained one starts from the unstrained structure and magnetic order, so another form may come lower under strain. Dipoles come from the stress less the perfect supercell's, averaged over the defect's own symmetry. Charged formation energies have Kumagai and Oba's correction, with r²SCAN's static permittivity and its slope in the strain. Their dipoles take the band edge's own slope, in place of the program's estimated offset. A barrier is a plain difference of energies.", "known_error": "This kind missed its check against measurements. The main methods missed five measured migration volumes, all small, by 93% of their mean size on average. Only one was in a host with a gap, germanium, where r²SCAN has the right sign but over twice the size. No saddle's anisotropy was checked. A migration volume can depend on the supercell's size, mostly in oxides and Ge. In r²SCAN a larger supercell changed 13 of 77 migration volumes by over 10% and 0.5 Å³, with a median of 19% among those. Ten of them were among the 32 in oxides, and two among the five in Ge.", "definitions": "Strain and stress are positive in tension. The conventional cell's a lies along x and its b in the plane of x and y, and tensors are listed as xx, yy, zz, yz, xz and xy. The elastic dipole is minus the formation energy's slope in the strain, with the atoms' chemical potentials fixed. The relaxation volume is that energy's slope in the pressure, where 1 Å³ is 6.24 meV/GPa. It's the crystal's change of volume at a fixed number of sites. An atom's listed neighbours are only its nearest, and may leave out bonds that are over about a tenth longer. So these volumes and the series leave out the new site that a vacancy's atom may take elsewhere, which its formation volume and enthalpy would include. A charged defect's values depend on where its electrons go, and have the Fermi level tied to the valence band's top unless they name the conduction band. Where a strain splits either edge, dipoles and slopes take its mean. The barrier is the saddle's energy over the lowest form's, which needn't lie beside it, and leaves out the defect's formation. The migration dipole is the saddle's less the mean over the lowest form's orientations, and a positive migration volume means that pressure raises the barrier. Under biaxial strain the crystal is a film on the named plane with a free face, and under uniaxial stress a bar along the named direction with free sides, both by linear elasticity. Slopes are for the printed orientation under each equivalent plane or direction. The series takes at each sign the one that lowers the energy most, as if the defect could turn, and does so for the form and the saddle separately, so it gives the easiest copy of this hop, which needn't be enough for long-range travel. The barrier's slopes hold only while a strain splits the lowest form's orientations by less than kT.", "notes": ["The guest and the vacancy have formal charges of one sign, so the pair may not stay together.", "This charge needn't be the stable one at a given Fermi level.", "At a volume change of -1.5% in r²SCAN, the saddle may have changed its form, as an atom moved 0.32 Å.", "At a biaxial strain of -2% in r²SCAN, the saddle may have changed its form, as an atom moved 0.33 Å.", "At a biaxial strain of -1% in r²SCAN, the saddle may have changed its form, as an atom moved 0.33 Å."], "host_crystal": {"space_group": "F-43m", "a_b_c_Å": {"r²SCAN": [5.452, 5.452, 5.452], "HSE06": [5.465, 5.465, 5.465], "PBEsol": [5.438, 5.438, 5.438]}, "volume_per_atom_Å3": {"r²SCAN": 20.26, "HSE06": 20.4, "PBEsol": 20.1}, "bulk_modulus_GPa": {"r²SCAN": 88, "HSE06": 88, "PBEsol": 85}, "elastic_constants_in_r²SCAN_GPa": {"C11": 142, "C12": 61, "C44": 73}, "band_gap_eV": {"r²SCAN": 1.85, "HSE06": 2.27, "PBEsol": 1.46}, "gap_under_pressure_meV_per_GPa": {"r²SCAN": -19.1, "HSE06": -20.1, "PBEsol": -21.1}}, "lowest_form": {"charge": -4, "net_spin_μB": 0, "structure_in_r²SCAN": {"point_group_within_0.04_Å": "m", "in_words": "One Be has 4 P at 2.16 to 2.24 Å, and lies on a site of Ga, which in the perfect crystal has 4 neighbours at a mean 2.36 Å. A site of Ga, which in the perfect crystal has 4 neighbours at a mean 2.36 Å, is empty, with 4 P at 2.14 to 2.28 Å from its middle.", "nearest_atoms_Å": ["Be -1.35 -1.35 -0.03", "P 2.58 2.58 -1.21", "P 0.11 2.58 1.27", "P 2.58 0.11 1.27", "P -0.04 -0.04 -1.14", "P -2.66 -2.66 -1.25", "P -2.63 -0.09 1.30", "P -0.09 -2.63 1.30"]}, "Bader_charges_and_volumes_in_r²SCAN": "Be +1.61 e and 2.4 Å³; the perfect host's Ga +0.92 e and 14.7 Å³; the perfect host's P -0.92 e and 25.8 Å³", "elastic_dipole_eV": {"r²SCAN": [-10.6, -10.6, -11.0, 0.3, 0.3, 0.3], "HSE06": [-10.9, -10.9, -11.3, 0.3, 0.3, 0.3], "PBEsol": [-13.2, -13.2, -13.6, 0.2, 0.2, 0.4]}, "relaxation_volume_Å3": {"r²SCAN": -19.6, "HSE06": -20.2, "PBEsol": -25.1}, "relaxation_volume_with_the_Fermi_level_at_the_conduction_band_Å3": {"r²SCAN": -7.4, "HSE06": -7.3, "PBEsol": -11.6}}, "saddle": {"charge": -4, "net_spin_μB": 0, "structure_in_r²SCAN": {"point_group_within_0.04_Å": "1", "in_words": "One Be lies between the sites, with 1 P at 2.04 Å and 1 P at 2.38 Å. A site of Ga, which in the perfect crystal has 4 neighbours at a mean 2.36 Å, is empty, with 4 P at 2.13 to 2.25 Å from its middle. A site of Ga, which in the perfect crystal has 4 neighbours at a mean 2.36 Å, is empty, with 3 P at 2.13 to 2.21 Å and 1 P at 2.71 Å from its middle. The host's other largest moves are P by 0.36 Å.", "nearest_atoms_Å": ["Be 0.12 -0.18 0.35", "P -0.29 -0.17 -1.65", "P -2.65 -2.51 -1.40", "P 2.53 2.67 -1.42", "P -2.57 0.05 1.12", "P -0.01 2.62 1.11", "P 2.43 0.07 1.12", "P -0.02 -2.42 1.15"]}, "Bader_charges_and_volumes_in_r²SCAN": "Be +1.60 e and 3.1 Å³", "elastic_dipole_eV": {"r²SCAN": [-12.3, -11.5, -5.3, 0.9, -0.8, -1.5], "HSE06": [-12.7, -11.7, -5.8, 0.9, -0.8, -1.4], "PBEsol": [-15.7, -15.7, -9.3, -0.1, -0.1, -1.1]}, "relaxation_volume_Å3": {"r²SCAN": -17.7, "HSE06": -18.4, "PBEsol": -25.6}, "relaxation_volume_with_the_Fermi_level_at_the_conduction_band_Å3": {"r²SCAN": -5.4, "HSE06": -5.5, "PBEsol": -12.1}}, "hop": {"largest_moves_between_its_ends": "Be by (2.7, 2.7, 0.0) Å", "barrier_eV": {"r²SCAN": 2.15, "HSE06": 2.18, "PBEsol": 1.95}, "migration_dipole_eV": {"r²SCAN": [-1.5, -0.7, 5.4, 0.9, -0.8, -1.5], "HSE06": [-1.6, -0.6, 5.2, 0.9, -0.8, -1.4], "PBEsol": [-2.4, -2.4, 4.0, -0.1, -0.1, -1.1]}, "migration_volume_Å3": {"r²SCAN": 2.0, "HSE06": 1.9, "PBEsol": -0.5}, "slopes_of_the_barrier": {"meV_per_%_of_biaxial_strain": {"(0 0 1)": {"r²SCAN": 68, "HSE06": 67, "PBEsol": 83}, "(0 1 0)": {"r²SCAN": -45, "HSE06": -41, "PBEsol": -37}, "(1 0 0)": {"r²SCAN": -60, "HSE06": -60, "PBEsol": -37}}, "meV_per_%_of_strain_under_uniaxial_stress": {"[1 1 0]": {"r²SCAN": 49, "HSE06": 47, "PBEsol": 52}, "[1 -1 0]": {"r²SCAN": 18, "HSE06": 18, "PBEsol": 30}, "[1 0 -1]": {"r²SCAN": -30, "HSE06": -28, "PBEsol": -20}, "[0 1 1]": {"r²SCAN": -39, "HSE06": -38, "PBEsol": -17}, "[0 1 -1]": {"r²SCAN": -21, "HSE06": -21, "PBEsol": -20}, "[1 0 1]": {"r²SCAN": -14, "HSE06": -12, "PBEsol": -17}}}, "classical_rates_with_an_assumed_prefactor_of_1e13_per_s": {"at_400_°C": {"log10_of_hops_per_s": {"r²SCAN": -3.1, "HSE06": -3.4, "PBEsol": -1.6}, "factor_at_1_GPa_of_pressure": {"r²SCAN": 0.81, "HSE06": 0.82, "PBEsol": 1.1}, "range_of_the_methods_in_decades": 1.7}}}, "agreement_of_the_methods": "Each of the defect's volumes and slopes has 3 methods. Of the 14 that aren't close to zero, they differ on the sign of 1 (the migration volume), and their range is a median 33% of the largest size.", "series_in_r²SCAN": {"hydrostatic_pressure": {"volume_change_%": [-1.5, 0.0, 1.5], "pressure_GPa": [1.36, 0.0, -1.27], "lowest_form": {"mean_distance_from_Be_to_its_4_nearest_P_Å": [2.201, 2.214, 2.228], "mean_distance_from_an_empty_site_of_Ga_to_its_neighbours_Å": [2.141, 2.175, 2.21]}, "saddle": {"mean_distance_from_Be_to_its_1_nearest_P_Å": [2.036, 2.037, 2.038], "mean_distance_from_an_empty_site_of_Ga_to_its_neighbours_Å": [2.208, 2.243, 2.277]}, "barrier_eV": [2.154, 2.147, 2.123]}, "biaxial_strain_on_(0 0 1)_unless_another_is_named": {"strain_%": [-2.0, -1.0, 0.0, 1.0, 2.0], "stress_GPa": [-3.24, -1.57, 0.0, 1.46, 2.83], "volume_change_per_unit_strain": 1.15, "lowest_form": {"plane": ["(0 1 0)", "(0 1 0)", null, "(0 0 1)", "(0 0 1)"], "mean_distance_from_Be_to_its_4_nearest_P_Å": [2.192, 2.203, 2.214, 2.223, 2.232], "mean_distance_from_an_empty_site_of_Ga_to_its_neighbours_Å": [2.127, 2.151, 2.175, 2.204, 2.233]}, "saddle": {"plane": ["(0 0 1)", "(0 0 1)", null, "(1 0 0)", "(1 0 0)"], "mean_distance_from_Be_to_its_1_nearest_P_Å": [2.049, 2.044, 2.037, 2.044, 2.054], "mean_distance_from_an_empty_site_of_Ga_to_its_neighbours_Å": [2.194, 2.215, 2.243, 2.268, 2.287]}, "barrier_eV": [1.971, 2.063, 2.147, 2.08, 1.997]}, "uniaxial_stress_along_[1 1 0]_unless_another_is_named": {"strain_%": [-1.0, 0.0, 1.0], "stress_GPa": [-1.52, 0.0, 1.45], "volume_change_per_unit_strain": 0.56, "lowest_form": {"direction": ["[1 0 -1]", null, "[1 1 0]"], "mean_distance_from_Be_to_its_4_nearest_P_Å": [2.209, 2.214, 2.217], "mean_distance_from_an_empty_site_of_Ga_to_its_neighbours_Å": [2.163, 2.175, 2.189]}, "saddle": {"direction": ["[1 1 0]", null, "[0 1 1]"], "mean_distance_from_Be_to_its_1_nearest_P_Å": [2.041, 2.037, 2.038], "mean_distance_from_an_empty_site_of_Ga_to_its_neighbours_Å": [2.224, 2.243, 2.26]}, "barrier_eV": [2.097, 2.147, 2.107]}}, "run_times": ["r²SCAN relaxation and search for lower states of the perfect supercell, in the DFT code (256 atoms): 176 s on 32 vCPUs (AMD EPYC).", "r²SCAN relaxation and search for lower states, in the DFT code (255 atoms): 292 s on 32 vCPUs (AMD EPYC 9755).", "r²SCAN relaxations and searches for lower states under strain of the perfect supercell, in the DFT code, 7 runs (256 atoms): 302 to 649 s each on 32 vCPUs (AMD EPYC).", "r²SCAN relaxations and searches for lower states under strain, in the DFT code (255 atoms): 2,201 s on 32 vCPUs (Intel Xeon 6975P-C).", "r²SCAN saddle search and search for lower states, in the DFT code (255 atoms): 1,577 s on 32 vCPUs (AMD EPYC 9755).", "r²SCAN saddle searches and searches for lower states under strain, in the DFT code (255 atoms): 9,476 s on 32 vCPUs (AMD EPYC 9755).", "HSE06 relaxation and search for lower states of the perfect supercell, in the DFT code (256 atoms): 56 s on one H200.", "HSE06 relaxation and search for lower states, in the DFT code (255 atoms): 75 s on one H100.", "HSE06 saddle search and search for lower states, in the DFT code (255 atoms): 67 s on one H100.", "PBEsol relaxation and search for lower states of the perfect supercell, in the DFT code (256 atoms): 196 s on 16 vCPUs (AMD EPYC).", "PBEsol relaxation and search for lower states, in the DFT code (255 atoms): 306 s on 16 vCPUs (Intel Xeon 6975P-C).", "PBEsol saddle search and search for lower states, in the DFT code (255 atoms): 1,614 s on 16 vCPUs (Intel Xeon 6975P-C)."]}